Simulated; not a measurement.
{"formula": "Ba2EuRuO6", "space_group": "C2/m", "property": "effective masses", "method": {"name": "r²SCAN without spin–orbit coupling or phonons, as the bare bands' conductivity masses, averaged over each edge's carriers at 300 K", "program": "The DFT code and BoltzTraP2 26.3.1"}, "notes": ["A carrier's mass is the harmonic mean over directions.", "The distance to the next band is the least at one k-point, among the states within 0.1 eV of the edge.", "Spin–orbit coupling on its heavy atoms can change the masses markedly.", "The moments are held in their order, which a real crystal may have lost at 300 K. Another order, even of nearly the same energy, can halve or double a heavy mass.", "The remaining notes are on the crystal's structure and ground state.", "r²SCAN puts Eu's filled 4f levels too high, which narrows the gap of a compound of divalent Eu or closes it, and its volume can be 5% too small. It also binds trivalent Eu too weakly, by about 0.6 eV for each Eu atom beyond its usual error, in our test against measurement.", "Beside the open 4f shell of trivalent Ce, Eu or Yb, the gap in r²SCAN usually opens at the 4f levels, and was 4 to 8 times too narrow in our tests on five oxides.", "r²SCAN can choose the wrong magnetic order, or give one to a crystal that really has none."], "caution": "Some of these results are doubtful; see the notes after them.", "structure": {"cell": {"a": 10.295, "b": 5.958, "c": 5.952, "beta": 125.12}, "sites": [["Ba", "4i", 0.25, 0, 0.7492], ["Eu", "2a", 0, 0, 0], ["Ru", "2d", 0, 0.5, 0.5], ["O", "4i", 0.2685, 0, 0.2469], ["O", "8j", 0.0113, 0.2684, 0.2795]], "relaxed_in": "r²SCAN", "starting_structure": "a guess, made by putting other elements into another crystal's structure, and relaxing or resizing it with learned potentials"}, "values": {"electron_mass_mₑ": 4.9, "electron_masses_by_direction_mₑ": {"along b": 3.9, "at 7° from c": 4.3, "at 7° from the normal to the bc plane": 7.5}, "electron_density_of_states_mass_mₑ": 5.9, "effective_density_of_conduction_states_at_300_K_per_cm3": 3.6e+20, "distance_to_the_next_conduction_band_of_its_spin_eV": 0.83, "hole_mass_mₑ": 1.8, "hole_masses_by_direction_mₑ": {"normal to the bc plane": 1.3, "along b": 1.8, "along c": 2.6}, "hole_density_of_states_mass_mₑ": 1.6, "effective_density_of_valence_states_at_300_K_per_cm3": 5.2e+19, "distance_to_the_next_valence_band_of_its_spin_eV": 0.12}, "ground_state": {"method": "r²SCAN", "program": "dft", "energy_above_hull_meV_per_atom": 0, "magnetic_order": "antiferromagnetic"}, "notes_on_the_results": {"notes": ["The gap of these bands, 0.30 eV, is well under HSE06's, 2.23, but HSE06 can overstate the gaps of such compounds, so either may be the nearer.", "The real crystal may be a metal, without these band edges.", "The magnetic cell is twice as large as the crystal's primitive cell. That folds the bands, so the next band can be the same one, brought from another wavevector.", "The remaining notes are on the crystal's structure and ground state.", "Its Eu has a moment of about 6 μB, which marks it as trivalent, or nearly so. The real trivalent ion has no moment in its ground state, since its orbital moment, which is left out here, cancels its spin. r²SCAN also puts its one empty majority-spin 4f level at or just above the Fermi level, which closes any real gap or makes it far too narrow.", "The ground state leaves out spin–orbit coupling, which is strong on Ru, and can change or remove the moments, and with them the order and any gap."], "on_the_method": {"known_error": "We have no test on magnets or on bands as narrow as its electrons', whose masses depend strongly on the functional, and whose real carriers often hop as small polarons."}}, "run_times": {"this_property": ["r²SCAN single point with band energies, 5 runs (20 atoms, 140 k-points, spin-polarised): from 40 s (bands at 63 k-points) to 2.5 min (bands at 320 k-points) on 16 vCPUs (Intel Xeon), summing to 7.9 min.", "BoltzTraP2, band interpolation and Boltzmann transport (20 atoms, 10 bands, 421 irreducible k-points): 5 s on 4 vCPUs (AMD EPYC).", "Together these used 2.1 vCPU-hours."]}}